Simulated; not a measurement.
{"formula": "TiNbIn2", "space_group": "P4/mmm", "property": "plasma frequency and Fermi velocity", "method": {"name": "r²SCAN", "program": "The DFT code and BoltzTraP2 26.3.1", "known_error": "In our tests on 28 metals, its plasma frequencies missed the measured ones by 13% in the median and were mostly too high, most of all in the magnets Fe and FeSn, at 1.7 and 2.6 times the measured."}, "notes": ["BoltzTraP2 interpolated the bands from 846 irreducible k-points. The sums over the Fermi surface are at 300 K, without spin–orbit coupling. The plasma frequency is Drude's, unscreened. All electrons are taken to have one mean free path λ, which isn't calculated. Correlations that make electrons heavier are left out.", "These are the figures of the magnetic order that is given, and can change much with that order."], "caution": "The crystal's structure or ground state is in some doubt; see the notes after the results.", "structure": {"cell": {"a": 4.175, "c": 4.402}, "sites": [["Ti", "1a", 0, 0, 0], ["Nb", "1c", 0.5, 0.5, 0], ["In", "2e", 0, 0.5, 0.5]], "relaxed_in": "r²SCAN", "starting_structure": "a calculated one from the Alexandria database"}, "values": {"plasma_frequency_eV": 3.66, "rms_fermi_velocity_1e5_m_per_s": 4.47, "resistivity_times_mean_free_path_1e-16_ohm_m2": 17.5, "lowest_plasma_frequency_eV": 3.3, "highest_plasma_frequency_eV": 3.83, "resistivity_times_mean_free_path_along_best_axis_1e-16_ohm_m2": 16.1, "resistivity_times_mean_free_path_along_worst_axis_1e-16_ohm_m2": 21.4}, "ground_state": {"method": "r²SCAN", "program": "dft", "energy_above_hull_meV_per_atom": 33, "magnetic_order": "antiferromagnetic", "kind_of_order_is_decided_in_this_method": false}, "notes_on_the_results": {"notes": ["The plasma frequency is 3.83 eV in the ab plane and 3.30 along c, with a root mean square of 3.66. On their own k-mesh, these sums have 0.49 states per eV and atom at the Fermi level.", "The resistivity times λ is 16.1 × 10⁻¹⁶ Ω m² in the ab plane and 21.4 along c, with a harmonic mean of 17.5.", "The remaining notes are on the crystal's structure and ground state.", "The magnetic order is undecided, since the lowest states are too close to rank with confidence. Only some starts reach its moments, and DFT often gives such a metal moments that the real one lacks, so this one's may not be real."]}, "run_times": {"this_property": ["r²SCAN single point with band energies, 7 runs (8 atoms, 1,440 k-points, spin-polarised): from 17 s (bands at 60 k-points) to 25 s (bands at 846 k-points) on 16 vCPUs (AMD EPYC), summing to 2.4 min.", "BoltzTraP2, band interpolation and Boltzmann transport, 4 runs (8 atoms, 12 bands): from 7 s (60 irreducible k-points) to 11 s (846 irreducible k-points) on 4 vCPUs (Intel Xeon), summing to 33 s.", "Together these used 41 vCPU-minutes."]}}